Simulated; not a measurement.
{"formula": "Cu3SbSe4", "space_group": "I-42m", "property": "phonon-limited electrical resistivity", "method": {"name": "Harmonic phonons and their coupling to the electrons by linear response in r²SCAN, without spin–orbit coupling, and then the Boltzmann equation, whose result our own script scales to the converged plasma energy", "program": "dft", "known_error": "In our tests it gave 0.35 to 1.6 times the measured resistivities of 37 compounds, and typically 0.85 times."}, "notes": ["The mesh of phonons stands for a supercell 16 Å wide. The electrons' smearing of 0.4 eV, with which the phonons were calculated, can hide a weak charge-density wave. For the sums over the Fermi surface, the phonons and their coupling were interpolated onto a much denser mesh.", "The resistivity that is given without an axis is the inverse of the conductivity's mean over directions, the mean free path is a mean too, and the plasma energy a root mean square.", "In our tests on 20 superconductors, λ in r²SCAN was typically 1.5 times the value inferred from experiment.", "The remaining notes are on the crystal's structure and ground state.", "r²SCAN puts Cu's and Ag's filled d levels too high, so such a compound's gap is typically 0.6 to 1.1 eV too narrow, and can close."], "caution": "Some of these results are doubtful; see the notes after them.", "structure": {"cell": {"a": 5.665, "c": 11.284}, "sites": [["Cu", "2a", 0, 0, 0], ["Cu", "4d", 0, 0.5, 0.25], ["Sb", "2b", 0, 0, 0.5], ["Se", "8i", 0.2343, 0.2343, 0.1336]], "relaxed_in": "r²SCAN", "starting_structure": "a measured one from the Crystallography Open Database"}, "values": {"resistivity_300K_microohm_cm": 75, "resistivity_by_axis_300K_microohm_cm": {"a": 67, "c": 100}, "resistivity_rise_300K_percent_per_K": 0.35, "resistivity_77K_microohm_cm": 14, "resistivity_of_8nm_wire_along_best_of_three_axes_300K_microohm_cm": 120, "current_weighted_mean_free_path_300K_nm": 8.2, "drude_lifetime_300K_fs": 20, "electronic_thermal_conductivity_by_wiedemann_franz_300K_W_per_m_K": 9.8, "plasma_energy_eV": 1.8, "plasma_energy_by_axis_eV": {"a": 1.9, "c": 1.5}, "root_mean_square_fermi_speed_1e6_m_per_s": 0.34, "states_of_both_spins_at_fermi_level_per_eV_per_atom": 0.24, "electron_phonon_coupling_lambda": 0.21, "transport_electron_phonon_coupling": 0.22, "phonon_energy_below_which_half_of_the_transport_coupling_lies_meV": 9.7, "phonon_energy_below_which_half_of_the_resistivity_at_77K_lies_meV": 8.5}, "ground_state": {"method": "r²SCAN", "program": "dft", "energy_above_hull_meV_per_atom": 0, "magnetic_order": "none"}, "notes_on_the_results": {"notes": ["The ground state is a semimetal, whose bands overlap by under 0.5 eV, so the values depend strongly on where the functional puts the bands' edges. Two such crystals that we compared with measurements got only about a third of their measured resistivities.", "In μΩ cm, the resistivity is 1207 times the transport coupling, λ_tr, over the square of the plasma energy in eV, times 0.97 for how fully 300 K excites the phonons, and times 0.92 for the rest: the current favours the states that scatter least, and the bands change within kT of the Fermi level. The rise with temperature and the value at 77 K are by Ziman's formula, which at 77 K lay 10 to 80% above the full Boltzmann equation in our tests.", "The wire is a square one along a, the best of three directions at right angles, whose walls scatter every electron diffusely. Wires in other directions may differ: in our two tests on cubic metals, they gave up to 7% more in NiAl, and about twice as much in ReO₃.", "The mean free path isn't scaled to the converged plasma energy, and its convergence with the mesh for the Fermi surface wasn't checked. With an eighth of the points on the mesh for the Fermi surface, the resistivity comes out 1% higher, and changes by up to 5% along single directions, and the wire's differs by 24%. That is usually mostly the coarser mesh's own error, and no error bar. The full mesh's density of states is within 3% of the converged one. There were 2 runs, in which the phonons' mesh, the k-points and the Fermi surface's mesh stood for supercells of the following widths. At 11, 34 and 90 Å, some phonons came out imaginary between the calculated wavevectors. The run at 16, 32 and 96 Å gave this result. Since another run had very soft or imaginary phonons, the crystal may be nearly unstable, and the result is rougher than usual. At q = (0.5, 0, 0.5) in the reciprocal axes of the cell that is given, where a distortion would double the primitive cell, the phonons are merely interpolated, so an instability there could be missed.", "The remaining notes are on the crystal's structure and ground state.", "Learned potentials relaxed some other structures of this formula and put them higher, and DFT didn't calculate them, so one may still be lower."]}, "run_times": {"this_property": ["r²SCAN single point, 2 runs (8 atoms): 9 s (75 k-points) and 28 s (600 k-points) on 4 vCPUs (AMD EPYC).", "r²SCAN relaxation (8 atoms, 200 k-points, 2 steps): 15 s on 4 vCPUs (AMD EPYC).", "r²SCAN DFPT electron–phonon coupling with its ground state, Boltzmann resistivity and Eliashberg equations, stopped early after an imaginary phonon (8 atoms, 243 k-points, 9-point q-mesh): 1.8 h on 60 vCPUs (Intel Xeon).", "r²SCAN DFPT electron–phonon coupling with its ground state, Boltzmann resistivity and Eliashberg equations (8 atoms, 128 k-points, 16-point q-mesh, 3,456-point fine k- and q-mesh): 2.5 h on 60 vCPUs (Intel Xeon).", "Together these used 260 vCPU-hours."]}}